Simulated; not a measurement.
{"formula": "Eu3Ga2P4", "space_group": "C2/c", "property": "Bader charges", "method": {"name": "r²SCAN, with Bader's analysis of the density", "program": "our DFT code", "known_error": "In our tests on over 100 crystals, our DFT code's and VASP's mean charges of an element differed by 0.01 e in the median, and by about 0.3 e at most, in perchlorates, where our DFT code's match a calculation with all the electrons."}, "notes": ["Sites are numbered by element in the order of the structure's list, and are given only where an element's atoms differ by 0.05 e or more.", "A Bader charge is not an oxidation state: in a salt it's usually smaller, and in an alloy it also counts how the atoms share the space.", "Our own script averages the atoms' charges, and gives any maximum of the density on a bond between two like atoms of a non-metal or metalloid to those atoms.", "Electrons between the atoms, as in an electride, count as an atom's unless the density has a maximum there.", "The remaining notes are on the crystal's structure and ground state.", "r²SCAN can make the volume of a compound of divalent Eu 5% too small.", "r²SCAN can choose the wrong magnetic order in a metal."], "caution": "The crystal's structure or ground state is in some doubt; see the notes after the results.", "values": {"mean_charges_e": {"Eu": 1.39, "Ga": 0.77, "P": -1.43}, "charges_of_unlike_sites_e": {"P1": -1.47, "P2": -1.39}, "mean_basin_volumes_Å3": {"Eu": 20.9, "Ga": 14.9, "P": 29.9}}, "structure": {"cell": {"a": 12.906, "b": 10.056, "c": 6.53, "beta": 90.76}, "sites": [["Eu", "4e", 0, 0.1005, 0.25], ["Eu", "8f", 0.1212, 0.373, 0.9688], ["Ga", "8f", 0.2033, 0.1215, 0.5887], ["P", "8f", 0.116, 0.3253, 0.4769], ["P", "8f", 0.1558, 0.0855, 0.9339]], "relaxed_in": "r²SCAN", "starting_structure": "a measured one from the Crystallography Open Database"}, "ground_state": {"method": "r²SCAN", "program": "our DFT code", "energy_above_hull_meV_per_atom": 5, "magnetic_order": "ferromagnetic"}, "notes_on_the_results": {"notes": ["The remaining notes are on the crystal's structure and ground state.", "The crystal lies 5 meV per atom above another structure of this formula, one built by analogy with a form of Eu₃In₂P₄, in space group Pnnm.", "r²SCAN puts europium's filled 4f states too high, which often closes a gap, and then makes its magnetic order unreliable. In that functional the crystal's electrons nearly fill whole bands, so the real one may well be a semiconductor."]}, "run_times": {"this_property": ["Our DFT code, r²SCAN single point with Bader charges (18 atoms, 216 k-points, spin-polarised): 2.5 min on 16 vCPUs (AMD EPYC)."]}}